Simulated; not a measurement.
{"formula": "Sc3TiC2Se2", "space_group": "P3m1", "property": "relaxed structure and formation energy", "method": {"name": "r²SCAN", "program": "dft", "known_error": "On compounds other than oxides and halides in our tests, it missed measured formation enthalpies by 0.06 eV per atom and volumes by 1.6% on average. Its competing phases and elements may have used any of our builds. Put on one zero, their energies agreed within 0.13 meV per atom in nine of ten, but about one magnetic run in fifty ended in another state."}, "notes": ["A learned potential took the relaxation's first steps, and DFT finished it. No distortion of lower symmetry was looked for, except any that an order of spins or orbitals brings, so the crystal may be unstable against one.", "The hull is built from a list of measured and predicted phases of these elements, in the same method. Most of those were relaxed by a learned potential and then loosely by DFT, which in a few left the potential's cell as it was.", "In our tests the cohesive energies of 22 transition metals missed by 0.4 eV per atom on average, and a compound carries its elements' errors in proportion.", "The states at the Fermi level are averaged over about 0.1 eV.", "A label such as Sc1 counts that element's sites, in the structure's order.", "Our list of phases has no other structure of this formula, so none was compared."], "values": {"formation_energy_eV_per_atom": -1.308, "energy_above_hull_meV_per_atom": 98, "cohesive_energy_eV_per_atom": 5.94, "band_gap_eV": 0.0, "states_at_fermi_level_per_eV_per_atom": 0.35, "unenhanced_sommerfeld_coefficient_mJ_per_K2_per_mol_of_atoms": 0.83, "density_g_per_cm3": 4.87, "volume_Å3_per_atom": 15.54, "magnetic_order": "none", "dimensions_of_bonding": 3, "is_polar": true, "nearest_neighbours_Å": {"Ti–C": 2.24, "Sc–C": 2.31, "Ti–Se": 2.64, "Sc–Se": 2.72}, "neighbours": {"Sc1": "3 C at 2.36 Å, 3 Se at 2.72 Å, 3 Ti at 3.05 Å and 6 Sc at 3.44 Å [ScC₃Se₃ octahedron, angles 78 to 94°]", "Sc2": "3 C at 2.34 Å, 3 Se at 2.73 Å and 9 Sc (3 at 3.13 and 6 at 3.44 Å) [ScC₃Se₃ octahedron, angles 78 to 95°]", "Sc3": "3 C at 2.31 Å, 3 Se at 2.78 Å and 9 Sc (3 at 3.13 and 6 at 3.44 Å) [ScC₃Se₃ octahedron, angles 76 to 96°]", "Ti": "3 C at 2.24 Å, 3 Se at 2.64 Å, 3 Sc at 3.05 Å and 6 Ti at 3.44 Å [TiC₃Se₃ octahedron, angles 81 to 100°]", "C1": "6 Sc (3 at 2.31 and 3 at 2.34 Å)", "C2": "3 Ti at 2.24 Å and 3 Sc at 2.36 Å", "Se1": "3 Ti at 2.64 Å and 3 Sc at 2.78 Å", "Se2": "6 Sc (3 at 2.72 and 3 at 2.73 Å)"}, "lowest_mixture_of_other_formulas": [{"formula": "Sc6CSe5", "space_group": "C2/m", "share_of_atoms": 0.375, "formation_energy_eV_per_atom": -1.71, "structure_is_by_analogy": true}, {"formula": "Sc2CSe", "space_group": "P6_3/mmc", "share_of_atoms": 0.375, "formation_energy_eV_per_atom": -1.387, "structure_is_from": "OQMD"}, {"formula": "TiC", "space_group": "Fm-3m", "share_of_atoms": 0.25, "formation_energy_eV_per_atom": -0.98, "structure_is_from": "the Materials Project"}], "energy_above_that_mixture_meV_per_atom": 98}, "structure": {"cell": {"a": 3.436, "c": 12.16}, "sites": [["Sc", "1a", 0, 0, 0], ["Sc", "1a", 0, 0, 0.3076], ["Sc", "1b", "1/3", "2/3", 0.5068], ["Ti", "1b", "1/3", "2/3", 0.8096], ["C", "1c", "2/3", "1/3", 0.4093], ["C", "1c", "2/3", "1/3", 0.8955], ["Se", "1a", 0, 0, 0.6668], ["Se", "1b", "1/3", "2/3", 0.1529]], "relaxed_in": "r²SCAN", "before_relaxation": {"source": "a calculated one from the Open Quantum Materials Database", "space_group": "P3m1", "cell": {"a": 3.434, "c": 12.209}, "sites": [["Sc", "1a", 0, 0, 0], ["Sc", "1a", 0, 0, 0.3081], ["Sc", "1b", "1/3", "2/3", 0.5072], ["Ti", "1b", "1/3", "2/3", 0.8109], ["C", "1c", "2/3", "1/3", 0.4096], ["C", "1c", "2/3", "1/3", 0.8965], ["Se", "1a", 0, 0, 0.6684], ["Se", "1b", "1/3", "2/3", 0.153]]}}, "notes_on_the_results": {"notes": ["Through its 3 C and 3 Se, Sc1 shares a face with 1 Sc, edges with 6 Sc and 3 Ti, and corners with 6 Sc (Sc–Se–Sc 137°) and 3 Ti. Through its 3 C and 3 Se, Sc2 shares a face with 1 Sc, edges with 9 Sc, and corners with 9 Sc (Sc–C/Se–Sc 137 to 179°). Through its 3 C and 3 Se, Sc3 shares a face with 1 Ti, edges with 9 Sc, and corners with 3 Sc (Sc–C–Sc 179°) and 6 Ti. Through its 3 C and 3 Se, Ti shares a face with 1 Sc, edges with 3 Sc and 6 Ti, and corners with 9 Sc.", "The formation energy is relative to hcp Sc (ferromagnetic in r²SCAN, unlike the real metal; the moments lower that metal by about 40 meV per Sc atom), ω-Ti (lower in r²SCAN than its usual form), graphite and trigonal Se.", "No lower state came from starting with parallel or opposed spins. The first, coarse run had moments, which died in the relaxation."]}, "run_times": {"relaxation_and_ground_state": ["The learned potential PET-MAD, first guess at the structure, which DFT may not use (8 atoms): 18 s on 4 vCPUs (AMD EPYC).", "r²SCAN single point, 8 runs: from 12 s (8 atoms, 300 k-points, light settings) to 47 s (16 atoms, 144 k-points, spin-polarised, light settings) on 4 vCPUs (Intel Xeon), summing to 3.2 min.", "r²SCAN single point, 2 runs (16 atoms, spin-polarised, light settings): 14 s (150 k-points) and 17 s (144 k-points) on 16 vCPUs (AMD EPYC).", "r²SCAN relaxation, 2 runs (8 atoms, 363 k-points, spin-polarised, 6 steps): 10 to 18 s each on 16 vCPUs.", "r²SCAN single point with band energies (8 atoms, 450 k-points, bands at 182 k-points): 22 s on 16 vCPUs (Intel Xeon).", "Together these used 36 vCPU-minutes."]}}